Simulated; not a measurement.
{"formula": "KAlF4", "space_group": "P4/mmm", "property": "Bader charges", "method": {"name": "r²SCAN, with Bader's analysis of the density", "program": "our DFT code", "known_error": "In our tests on over 100 crystals, our DFT code's and VASP's mean charges of an element differed by 0.01 e in the median, and by about 0.3 e at most, in perchlorates, where our DFT code's match a calculation with all the electrons."}, "notes": ["A Bader charge is not an oxidation state: in a salt it's usually smaller, and in an alloy it also counts how the atoms share the space.", "Our own script averages the atoms' charges, and gives any maximum of the density on a bond between two like atoms of a non-metal or metalloid to those atoms.", "The remaining notes are on the crystal's structure and ground state.", "A real form can lie above another if it is made at high pressure or temperature. DFT can also misrank two forms, as r²SCAN puts rutile above anatase, and hcp Co above bcc.", "The gap of a halide in r²SCAN is typically 25 to 35% too narrow, by our tests."], "values": {"mean_charges_e": {"K": 0.92, "Al": 2.65, "F": -0.89}, "mean_basin_volumes_Å3": {"K": 20.4, "Al": 3.0, "F": 14.4}}, "structure": {"cell": {"a": 3.619, "c": 6.165}, "sites": [["K", "1a", 0, 0, 0], ["Al", "1d", 0.5, 0.5, 0.5], ["F", "2e", 0, 0.5, 0.5], ["F", "2h", 0.5, 0.5, 0.213]], "relaxed_in": "r²SCAN", "starting_structure": "a calculated one from the Materials Project"}, "ground_state": {"method": "r²SCAN", "program": "our DFT code", "energy_above_hull_meV_per_atom": 15, "magnetic_order": "none"}, "notes_on_the_results": {"notes": ["The remaining notes are on the crystal's structure and ground state.", "The crystal lies 15 meV per atom above another structure of this formula, a measured one (COD 1000208) in space group P2_1/m."]}, "run_times": {"this_property": ["Our DFT code, r²SCAN single point with Bader charges (6 atoms, 486 k-points): 6 s on 4 vCPUs (AMD EPYC)."]}}